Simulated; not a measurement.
{"formula": "SrNiCuIn", "space_group": "R3m", "property": "orbital make-up of the electronic states", "method": {"name": "r²SCAN, with Löwdin's projections of the states", "program": "our DFT code", "known_error": "In our tests on 61 crystals, our DFT code and VASP agreed within 0.05 eV on a centre and 1 point on a share nine times in ten, but another choice of orbitals often changes a share by 10 to 60% of itself, and typically moves a centre by 0.1 eV, or by 0.3 for an early metal's d and 0.7 for a metal's p."}, "notes": ["Our DFT code projects the states on free atoms' orbitals, made orthogonal by Löwdin's method, and our own script averages over energy, so counts and shares are approximate.", "A shell's centre is the mean energy of the middle 80% of its filled states, over all its element's atoms, and its marks are the means around their 10% and 90% points. Its count includes its share of the bonds, so a formally empty shell has one too.", "Energies are from the Fermi level, and states are counted down to −12 eV, or −17 for In 5s and In 5p. A shell may have gaps between its marks, so its centre is a mean and needn't be a level. Weight in a distant band can pull a mark far out, and the centre too.", "Densities of states are of both spins, and are converged to about 5%, except beside narrow peaks and in dips. Those at the Fermi level are averaged over about 0.1 eV, so beside a steep edge they take in its tail.", "The rest of the states lies in shells that aren't named, such as most elements' outer s, or in no orbital, as between the atoms. Most metals' empty p shells aren't projected on, so their neighbours' counts and shares take in part of that weight.", "The empty d shell of Sr is projected on for the shares, and not for the counts.", "The d shell of Sr is wide enough to take in part of the neighbours' states, so its weight at the Fermi level can be too high.", "These states are calculated without spin–orbit coupling, which would split In 5p."], "values": {"filled_shells": {"Ni 3d": {"electrons_per_atom": 9.0, "centre_eV": -1.42, "lower_mark_eV": -2.5, "upper_mark_eV": -0.8}, "Cu 3d": {"electrons_per_atom": 9.8, "centre_eV": -3.13, "lower_mark_eV": -3.6, "upper_mark_eV": -2.2}, "In 5s": {"electrons_per_atom": 1.4, "centre_eV": -6.13, "lower_mark_eV": -7.7, "upper_mark_eV": -2.4}, "In 5p": {"electrons_per_atom": 3.0, "centre_eV": -2.47, "lower_mark_eV": -4.7, "upper_mark_eV": -0.4}}, "states_at_the_fermi_level_per_eV_per_atom": 0.5, "mean_states_per_eV_per_atom_in_ranges_from_the_fermi_level": {"−1.5 to 0 eV": 1.33, "−0.3 to 0 eV": 0.51, "0 to 0.3 eV": 0.51, "0 to 1.5 eV": 0.5}, "shares_at_the_fermi_level_percent": {"In 5p": 32, "Ni 3d": 29, "Sr 4d": 16, "Cu 3d": 5, "In 5s": 2, "the rest": 16}, "states_at_the_fermi_level_per_eV_per_atom_of_its_element": {"Sr 4d": 0.32, "Ni 3d": 0.58, "Cu 3d": 0.1, "In 5s": 0.039, "In 5p": 0.64}}, "structure": {"cell": {"a": 4.432, "c": 15.805}, "sites": [["Sr", "3a", 0, 0, 0], ["Ni", "3a", 0, 0, 0.1847], ["Cu", "3a", 0, 0, 0.8114], ["In", "3a", 0, 0, 0.5065]], "relaxed_in": "r²SCAN", "starting_structure": "a calculated one from the Alexandria database"}, "ground_state": {"method": "r²SCAN", "program": "our DFT code", "energy_above_hull_meV_per_atom": 81, "magnetic_order": "none"}, "notes_on_the_results": {"notes": ["Within 1.5 eV of the Fermi level the density of states, per eV and atom and averaged over about 0.1 eV, is highest (3.56) at −1.25 eV. It stays above half of that from −1.48 to −1.12 eV. Within 1.5 eV of the Fermi level it is lowest (0.31) at +0.80 eV."]}, "run_times": {"this_property": ["Our DFT code, r²SCAN single point with density of states, 2 runs (4 atoms, 10×10×10 k-mesh, 18×18×18 k-mesh for the density of states): 23 s each on 16 vCPUs (AMD EPYC).", "Of these, the runs added for the analysis of the shells (methods run: r²SCAN) used 6.1 vCPU-minutes.", "Of these, the runs added for the analysis of the Fermi level (methods run: r²SCAN) used 6.1 vCPU-minutes.", "A calculation may also rest on runs that weren't added for it."]}}